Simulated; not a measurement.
{"formula": "Na5ReN4", "space_group": "Pmmn", "property": "effective masses", "method": {"name": "r²SCAN without spin–orbit coupling or phonons, as the bare bands' conductivity masses, averaged over each edge's carriers at 300 K", "program": "The DFT code and BoltzTraP2 26.3.1", "known_error": "We have no test on bands as narrow as its holes', whose masses depend strongly on the functional, and whose real carriers often hop as small polarons, while in our tests the electrons' masses of 12 semiconductors were 8% off HSE06's."}, "notes": ["A carrier's mass is the harmonic mean over directions.", "The distance to the next band is the least at one k-point, among the states within 0.1 eV of the edge.", "The remaining notes are on the crystal's structure and ground state.", "The gap in r²SCAN is typically 20 to 30% too narrow, by our tests."], "values": {"electron_mass_mₑ": 1.3, "electron_masses_by_direction_mₑ": {"along b": 1.1, "along a": 1.1, "along c": 2.2}, "electron_density_of_states_mass_mₑ": 1.4, "effective_density_of_conduction_states_at_300_K_per_cm3": 4.3e+19, "conduction_bottom_at": "Γ", "distance_to_the_next_conduction_band_eV": 0.43, "hole_mass_mₑ": 3.1, "hole_masses_by_direction_mₑ": {"along c": 2.6, "along a": 2.7, "along b": 4.6}, "hole_density_of_states_mass_mₑ": 2.9, "effective_density_of_valence_states_at_300_K_per_cm3": 1.3e+20, "valence_top_at": "Γ", "distance_to_the_next_valence_band_eV": 0.02}, "structure": {"origin_choice": 2, "cell": {"a": 7.268, "b": 7.553, "c": 5.604}, "sites": [["Na", "2a", 0.25, 0.25, 0.1757], ["Na", "8g", 0.0147, 0.56, 0.2607], ["Re", "2b", 0.25, 0.75, 0.7839], ["N", "4e", 0.25, 0.548, 0.9652], ["N", "4f", 0.5411, 0.25, 0.3978]], "relaxed_in": "r²SCAN", "starting_structure": "a calculated one from the Alexandria database"}, "ground_state": {"method": "r²SCAN", "program": "dft", "energy_above_hull_meV_per_atom": 0, "magnetic_order": "none"}, "run_times": {"this_property": ["r²SCAN single point with band energies, 5 runs (20 atoms, 36 k-points): from 12 s (bands at 39 k-points) to 37 s (bands at 320 k-points) on 16 vCPUs (Intel Xeon), summing to 2.0 min.", "BoltzTraP2, band interpolation and Boltzmann transport (20 atoms, 8 bands, 403 irreducible k-points): 4 s on 4 vCPUs (AMD EPYC).", "Together these used 32 vCPU-minutes."]}}